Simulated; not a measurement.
{"material": "amorphous Al₇₂Ti₁₉Mg₉ oxide", "nominal_atomic_percent": {"Al": 28.24, "Mg": 3.53, "O": 60.78, "Ti": 7.45}, "how_its_cells_were_made": "The learned potential PET-MAD-S 1.6 cooled 6 melts of about 99 atoms (starting temperature 2900 to 3600 K) at 65 to 78 K/ps, with its pressure corrected to DFT's, to 45% of their starting temperature, and then to 300 K in a few ps. VASP, in r²SCAN+rVV10 without spin, then relaxed each glass's atoms and volume at 0 K. Springs kept the hot anions from pairing. So fast a quench leaves more disorder than a real glass has, and the composition may really crystallise or unmix.", "cells": 6, "density": {"method": "The volume that VASP's r²SCAN+rVV10 gave after the learned potential's quench.", "known_error": "It was 4% from the measured density (root mean square) in 45 oxide glasses and dense films.", "g_per_cm3": 3.31}, "thermal_conductivity": {"method": "Calculated by the harmonic theory of Allen and Feldman, in r²SCAN+rVV10 without spin, by our plane-wave PAW DFT code. That relaxed each cell's atoms again at its volume, to 0.003 eV/Å, and found its force constants by perturbation theory, at 500 eV and Γ. They were interpolated to 4×4×4 wavevectors, with the long-ranged forces of the Born charges. A mode's diffusivity sums its couplings to the others by the heat flux, and we gave that sum's delta function a Gaussian's standard deviation of 1.4 to 1.5 meV, which is four spacings of the lower half of the modes. The modes have Bose–Einstein statistics, and the structure is frozen at every temperature. Anharmonicity, the long free paths of sound waves, any electrons' heat and a film's interfaces are left out.", "known_error": "It usually reads low, and it failed its check on films. For about 55 bulk oxide glasses at room temperature, it gave a median 0.8 of the measured value, and 0.65 to 1.1 for eight in ten. About a quarter of those were measured as diffusivities, which we multiplied by our own heat capacities. For 19 oxide and nitride films the median was 0.8 too, but that range was 0.5 to 1.6, and it predicted the changes between one laboratory's films no better than assuming none. In–Zn and In–Ga–Zn oxides read 0.45 to 0.75, and no oxide of Hf or Zr could be checked. Other temperatures are nearly unchecked, and the cold values can be much lower still, as Si₃N₄'s was at 100 K.", "numerical_tests": "In tests on three to fourteen oxide cells each, other k-points, a higher cutoff or HSE06 moved the value at 300 K by under 2%. Twice the atoms moved Al₂O₃'s by 2%, and SiO₂'s by −1 ± 8%. VASP's force constants, with our own sum, agreed within 3% in two cells.", "at_300_k_w_per_m_k": 1.42, "its_standard_error_over_the_cells": 0.04, "by_cell_at_300_k_w_per_m_k": {"1": 1.46, "2": 1.43, "3": 1.57, "4": 1.3, "5": 1.37, "6": 1.38}, "thermal_diffusivity_at_300_k_mm2_per_s": 0.562, "by_temperature_w_per_m_k": {"100 K": 0.553, "150 K": 0.87, "200 K": 1.11, "250 K": 1.29, "300 K": 1.42, "400 K": 1.58, "500 K": 1.68, "600 K": 1.74}}, "minimum_thermal_conductivity": {"method": "Cahill and Pohl's formula, for comparison, with the speeds of sound from Voigt's averages of VASP's r²SCAN+rVV10 elastic constants. For those a learned potential proposed how the ions follow a strain.", "known_error": "For about 75 oxides and nitrides, the value at 300 K was a median 1.0 times the measured one, and 0.7 to 1.6 for eight in ten. Such cells' Young's moduli average about a fifth under the measured ones, so the speeds are probably a tenth low.", "longitudinal_and_transverse_speeds_km_per_s": [7.55, 4.07], "at_300_k_w_per_m_k": 1.4, "at_high_temperature_w_per_m_k": 1.8}, "thermodynamics": {"method": "Our harmonic sums over the same r²SCAN+rVV10 modes of our DFT code, at constant volume.", "known_error": "They weren't checked against measurements. They leave out anharmonicity, expansion, the glass transition and the configurational entropy.", "heat_capacity_j_per_g_k": {"100 K": 0.227, "150 K": 0.398, "200 K": 0.547, "250 K": 0.668, "300 K": 0.762, "400 K": 0.89, "500 K": 0.967, "600 K": 1.01}, "vibrational_entropy_at_300_k_j_per_k_and_mole_of_atoms": 14.0, "zero_point_energy_mev_per_atom": 86.7}, "vibrations": {"method": "Our sums over the same harmonic r²SCAN+rVV10 modes and Allen–Feldman diffusivities of our DFT code, with the cells pooled. A participation ratio is 1 where all atoms share a mode's energy equally.", "known_error": "They weren't checked against measurements. In four cells of various glasses, VASP's wavenumbers agreed within about 5 cm⁻¹ (root mean square). So small a cell describes the lowest band poorly, and overstates a localised mode's participation ratio.", "columns": ["per cent of the modes", "their mean diffusivity in mm²/s", "per cent of the conductivity at 300 K", "their mean participation ratio at Γ", "per cent of the infrared intensity at Γ, by the Born charges of every cell"], "by_wavenumber_per_cm": {"0 to 100": [2.7, 1.241, 8.9, 0.34, 0.8], "100 to 200": [11.4, 0.736, 21.4, 0.46, 2.5], "200 to 300": [15.4, 0.639, 23.3, 0.49, 5.6], "300 to 400": [15.3, 0.569, 18.5, 0.5, 11.6], "400 to 500": [12.9, 0.49, 11.7, 0.48, 15.1], "500 to 600": [12.1, 0.405, 7.6, 0.42, 18.9], "600 to 700": [10.6, 0.308, 4.1, 0.37, 18.4], "700 to 800": [9.0, 0.264, 2.4, 0.28, 14.0], "800 to 900": [7.1, 0.271, 1.5, 0.22, 9.1], "900 to 1000": [3.1, 0.233, 0.5, 0.1, 2.9], "1000 to 1100": [0.5, 0.103, 0.0, 0.03, 1.0]}}, "dielectric_response": {"method": "Perturbation theory in r²SCAN+rVV10 by our DFT code, on a shifted 2×2×2 mesh, with the ions' part from the harmonic modes at Γ. One soft mode can dominate that part in a cell, so these are medians over every cell.", "known_error": "These weren't themselves checked against measurements. In 356 oxide cells both constants were a median 2% above those of a method in VASP, whose static constant erred by about 25% against measured oxides. That one was 1.6 to 1.8 times too high for five of nine films with much La or Zr, and only 0.4 to 0.6 of the four highest measured constants, those of Nb₂O₅, SrTa₂O₆, LaLuO₃ and a bismuth borate.", "electronic_dielectric_constant": 3.31, "static_dielectric_constant": 11.9, "mean_born_charges_e": {"Al": 2.88, "Mg": 2.11, "O": -1.97, "Ti": 4.21}}, "run_times": ["r²SCAN+rVV10 relaxation, perturbation theory with a field and Allen–Feldman sums in our DFT code, 6 runs (97 to 100 atoms): 315 to 381 s each on 16 vCPUs (AMD EPYC)."]}